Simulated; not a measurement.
{"formula": "C14H9CuNO5", "space_group": "P2_1", "property": "one free layer's structure and bands, and the energy to peel it off the crystal", "method": {"name": "r²SCAN+rVV10, with HSE06 for the gap that is marked so", "program": "dft", "known_error": "Layers with moments or a Hubbard U are all but untested against measurement, and in our tests of r²SCAN+rVV10 on others its exfoliation energies lay within the wide scatter of measurements for three crystals and 35% under the one measurement for a fourth, the gaps of 11 monolayers were on average a fifth narrower than tunnelling spectra give on a substrate (which itself narrows them), and the ionisation energies of three dichalcogenides were within 0.15 eV of the usual values on a substrate, so that with the narrow gaps their affinities came out 0.4 to 0.6 eV too large, while wide-gap BN's ionisation energy was 1.5 eV too small. Those tests were all without HSE06."}, "notes": ["Energies are for each Å² that the layer has in the crystal.", "X lies along the layer's a, and Y along its b.", "Here k is in the reciprocal vectors of the layer's cell.", "The layer's values leave out spin–orbit coupling.", "The free layer keeps the order of spins that it has within the crystal, and no other was tried.", "The shortest contact between the crystal's layers is H–H.", "The layer was relaxed with about 14 Å of vacuum between its images, keeping its symmetry, and wasn't tested for distortions or unstable vibrations.", "The space group and the ground state are the bulk crystal's, as are the sizes of the errors in the later notes, though their warnings about the method hold for the layer too.", "The remaining notes are on the crystal's structure and ground state.", "r²SCAN binds monovalent Cu in oxides too weakly against divalent Cu and the metal, by about 0.1 eV for each Cu atom in our test against measurement. So it makes Cu₂O unstable against CuO and Cu, though the real one is stable.", "Without a U, the gap in r²SCAN+rVV10 of a compound with moments on an open d shell can be several times too narrow.", "r²SCAN+rVV10 can choose the wrong magnetic order, or give one to a crystal that really has none."], "caution": "Some of these results are doubtful; see the notes after them.", "values": {"exfoliation_energy_meV_per_Å2": null, "layer_band_gap_eV": null, "layer_spacing_in_the_crystal_Å": 7.97, "shortest_contact_between_layers_Å": 2.14}, "structure": {"free_layer": {"layer_group_in_its_standard_setting": "p2_111", "cell": {"a": 4.809, "b": 12.279, "gamma": 90.0}, "columns": ["element", "x", "y", "height_Å", "moment_within_its_sphere_μB"], "atoms": [["N", 0.0484, 0.76, -3.709, 0.0], ["N", 0.5484, 0.24, 3.709, 0.0], ["H", 0.651, 0.8628, -6.146, 0.0], ["H", 0.0215, 0.7248, -5.721, 0.0], ["H", 0.3579, 0.6627, -4.489, 0.0], ["H", 0.8464, 0.5422, -4.253, 0.0], ["H", 0.4913, 0.9787, -4.193, 0.0], ["H", 0.7046, 0.3703, -3.137, 0.0], ["H", 0.4288, 0.7174, -2.882, 0.0], ["H", 0.4803, 0.5877, -1.293, 0.0], ["H", 0.3539, 0.4096, -0.266, 0.0], ["H", 0.8539, 0.5904, 0.266, 0.0], ["H", 0.9803, 0.4123, 1.293, 0.0], ["H", 0.9288, 0.2826, 2.882, 0.0], ["H", 0.2046, 0.6297, 3.137, 0.0], ["H", 0.9913, 0.0213, 4.193, 0.0], ["H", 0.3464, 0.4578, 4.253, 0.0], ["H", 0.8579, 0.3373, 4.489, 0.0], ["H", 0.5215, 0.2752, 5.721, 0.0], ["H", 0.151, 0.1372, 6.146, 0.0], ["Cu", 0.4928, 0.1381, -0.26, 0.7], ["Cu", 0.9928, 0.8619, 0.26, 0.7], ["C", 0.7347, 0.8517, -5.153, 0.0], ["C", 0.9375, 0.7757, -4.935, 0.0], ["C", 0.6464, 0.9155, -4.069, 0.0], ["C", 0.2704, 0.679, -3.501, 0.0], ["C", 0.9574, 0.514, -3.372, 0.0], ["C", 0.1741, 0.5757, -2.84, 0.0], ["C", 0.7567, 0.9017, -2.812, 0.0], ["C", 0.8784, 0.4173, -2.763, 0.0], ["C", 0.9648, 0.8196, -2.582, 0.0], ["C", 0.6758, 0.9784, -1.724, 0.0], ["C", 0.3139, 0.5387, -1.709, 0.0], ["C", 0.0209, 0.3797, -1.639, 0.01], ["C", 0.2415, 0.4402, -1.127, 0.0], ["C", 0.9286, 0.2778, -0.935, 0.0], ["C", 0.4286, 0.7222, 0.935, 0.0], ["C", 0.7415, 0.5598, 1.127, 0.0], ["C", 0.5209, 0.6203, 1.639, 0.01], ["C", 0.8138, 0.4613, 1.709, 0.0], ["C", 0.1759, 0.0216, 1.724, 0.0], ["C", 0.4648, 0.1804, 2.582, 0.0], ["C", 0.3784, 0.5827, 2.763, 0.0], ["C", 0.2567, 0.0983, 2.812, 0.0], ["C", 0.6741, 0.4243, 2.84, 0.0], ["C", 0.4574, 0.486, 3.372, 0.0], ["C", 0.7704, 0.321, 3.501, 0.0], ["C", 0.1464, 0.0845, 4.069, 0.0], ["C", 0.4375, 0.2243, 4.935, 0.0], ["C", 0.2347, 0.1483, 5.153, 0.0], ["O", 0.4853, 0.046, -1.956, 0.06], ["O", 0.0804, 0.7957, -1.513, 0.04], ["O", 0.68, 0.249, -1.22, 0.06], ["O", 0.8092, 0.9793, -0.639, 0.04], ["O", 0.0856, 0.2317, -0.126, 0.0], ["O", 0.5856, 0.7683, 0.126, 0.0], ["O", 0.3092, 0.0207, 0.639, 0.04], ["O", 0.18, 0.751, 1.22, 0.06], ["O", 0.5804, 0.2043, 1.513, 0.04], ["O", 0.9853, 0.954, 1.956, 0.06]], "relaxed_in": "r²SCAN+rVV10"}, "bulk_crystal": {"cell": {"a": 8.053, "b": 5.285, "c": 13.422, "beta": 98.33}, "sites": [["N", "2a", 0.0916, 0.0047, 0.2306], ["H", "2a", -0.0179, 0.7266, 0.3062], ["H", "2a", 0.0454, 0.5309, 0.0346], ["H", "2a", 0.0561, 0.2339, 0.4104], ["H", "2a", 0.1425, 0.5993, 0.7348], ["H", "2a", 0.1772, 0.9656, 0.8537], ["H", "2a", 0.1735, 0.3325, 0.5845], ["H", "2a", 0.1836, 0.6502, 0.2764], ["H", "2a", 0.3402, 0.5432, 0.4305], ["H", "2a", 0.4446, 0.6349, 0.6103], ["Cu", "2a", 0.4519, 0.4124, 0.8669], ["C", "2a", 0.047, 0.6523, 0.7801], ["C", "2a", 0.0657, 0.8495, 0.847], ["C", "2a", 0.0578, 0.3844, 0.0916], ["C", "2a", 0.1089, 0.7982, 0.3046], ["C", "2a", 0.1419, 0.1005, 0.4526], ["C", "2a", 0.188, 0.8775, 0.4085], ["C", "2a", 0.1965, 0.2281, 0.098], ["C", "2a", 0.2055, 0.1556, 0.5517], ["C", "2a", 0.2213, 0.0372, 0.1736], ["C", "2a", 0.3009, 0.7142, 0.4651], ["C", "2a", 0.312, 0.987, 0.6099], ["C", "2a", 0.3092, 0.2459, 0.0205], ["C", "2a", 0.3605, 0.7655, 0.5654], ["C", "2a", 0.3749, 0.0434, 0.7187], ["O", "2a", 0.263, 0.388, 0.9455], ["O", "2a", 0.3302, 0.2624, 0.7487], ["O", "2a", 0.3447, 0.8911, 0.1932], ["O", "2a", 0.4411, 0.1152, 0.0247], ["O", "2a", 0.4587, 0.8853, 0.772]], "relaxed_in": "r²SCAN+rVV10", "starting_structure": "a measured one from the Crystallography Open Database"}}, "ground_state": {"method": "r²SCAN+rVV10", "program": "dft", "energy_above_hull_meV_per_atom": 222, "magnetic_order": "ferromagnetic", "kind_of_order_is_decided_in_this_method": false}, "notes_on_the_results": {"notes": ["As the free layer relaxes it breaks or forms bonds (Cu–O goes from 2.81 to 2.27 Å), so it's no longer the crystal's layer. The state of the free layer is in doubt, since its cell was still changing at our limit on its steps. So the relaxed layer's figures are unreliable, and none is given as a value. Its structure is given as its runs left it.", "The layer changes its shape when it's freed, with atoms moving by up to 1.2 Å.", "The layer's gap comes out indirect, with its valence top at a point near k = (0.45, 0.39) and its conduction bottom at Y, but by under 0.1 eV, too little for the method to settle.", "In HSE06, by the DFT code, at the same positions and without spin–orbit coupling, the layer's gap is 3.45 eV. The crystal's gap in HSE06 is 3.83 eV.", "The remaining notes are on the crystal's structure and ground state.", "The magnetic order is undecided, since the lowest states are too close to rank with confidence."]}, "run_times": {"this_property": ["r²SCAN+rVV10 single point, 11 runs (60 atoms, spin-polarised): from 33 s (40 k-points) to 47 s (10 k-points, cell with vacuum) on 16 vCPUs (AMD EPYC), summing to 7.3 min.", "r²SCAN+rVV10 relaxation in a fixed cell, 12 runs (60 atoms, spin-polarised): from 60 s (10 k-points, cell with vacuum, 7 steps) to 3.7 min (10 k-points, cell with vacuum, 22 steps) on 16 vCPUs (AMD EPYC), summing to 23 min.", "r²SCAN+rVV10 single point with band energies, 2 runs (60 atoms, 10 k-points, spin-polarised, cell with vacuum): 2.7 min (bands at 48 k-points) and 4.1 min (bands at 47 k-points) on 16 vCPUs (AMD EPYC).", "HSE06 single point with band energies, 2 runs (60 atoms, spin-polarised): 76 s (18 k-points, bands at 3 k-points) and 2.3 min (6 k-points, bands at 4 k-points, cell with vacuum) on 32 vCPUs (AMD EPYC).", "Together these used 12 vCPU-hours."]}}